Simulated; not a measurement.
{"defect": "a dangling bond on Si, backed by three Si (a centre of the Pb family)", "passivant": "P in place of the Si", "place": "1.0 Å into the Si₀.₇₅Ge₀.₂₅ from interface 1, strained Si₀.₇₅Ge₀.₂₅(110) under SiO₂", "stack": "SiO₂ on strained Si₀.₇₅Ge₀.₂₅(110)", "series": ["one dangling bond's passivants (at H121, a dangling bond on Si, backed by three Si (a centre of the Pb family)) in a stack of SiO₂ on strained Si₀.₇₅Ge₀.₂₅(110), by the passivant", "P in place of the Si on the dangling bonds in a stack of SiO₂ on strained Si₀.₇₅Ge₀.₂₅(110)"], "model": "The clean cell has 231 atoms and is 10.9 × 11.5 Å in the plane. It repeats 19 Å of Si₀.₇₅Ge₀.₂₅ and 12 Å of amorphous SiO₂, with no vacuum. In the plane the Si₀.₇₅Ge₀.₂₅ has r²SCAN's lattice constant of Si (a = 5.444 Å). The alloy has its share of Ge in each plane, at random, but its atoms that bond to the film's anions are all Si, and so are those that bear H. Its band edges are those of a 16-atom cell, which in r²SCAN lay within 0.06 eV (about 10% of the gap) of the mean of six random 64-atom ones. The film is one small, fully bonded network of about 2.3 g/cm³, which stands in for the glass. The channel's atoms with one, two and three bonds to O number 10, 1 and 0 at interface 1, and 10, 0 and 0 at interface 2. The cell has the bonds of a model of SiO₂ on Si(110). That is one of 48 networks that were annealed by switching bonds under a model of springs, with six H atoms on chosen sorts of site. The learned potential PET-MAD relaxed the lowest, and r²SCAN chose among eight for a low energy, a clean gap, a small field in the channel and a usual density. The cell was aged until 47 anneals and pushes with PET-MAD proposed nothing that r²SCAN put 0.01 eV lower. r²SCAN then relaxed its atoms and its period. A real interface has many local structures, and this is only one.", "method": "Plane-wave PAW DFT in our DFT code, with waves that fade out about a cutoff of 510 eV and end at 561, the one k-point (¼, ¼, ¼) and 0.01 eV of Gaussian smearing. The meta-GGA r²SCAN and the screened hybrid HSE06 each relaxed all the atoms, at a fixed lattice. The learned potential PET-MAD, which knows no charge, relaxed 10 starts of the bare defect and 15 with the passivant, and proposed their forms. Rough neutral single points, and then the relaxed states' orbitals, suggested which charges could be stable with the Fermi level between about -1.6 and 2.5 eV on HSE06's scale below. No charge past ±4 was tried, nor past ±2 in a cell that differs from the clean one only by an O atom or an added H. r²SCAN relaxed the likeliest forms, and any that were built by rule, with the charge +1, 0 or −1 when bare and 0, −1 or −2 with the passivant. HSE06 relaxed the lowest of them, and further starts. Each charge's lowest state was then solved again with a free spin and a search for lower electronic states. A charge counts only if it stays at the defect, and its periodic images are removed by this study's own solution of Komsa and Pasquarello's model for layered dielectrics. The single points are only of the charges that HSE06 holds. So small a cell can't show a shallow level. A layer's band edges are calculated apart, in the same functional on a k-mesh, and lined up by the potential at its inner atoms. They are the bulk material's, and lack a thin layer's confinement, though a monolayer's are those of the lone sheet. A crystal's have r²SCAN's shift from spin–orbit coupling, which nothing else has, and a glass's lie in the tails of its bands. No energy has vibrations or temperature.", "known_errors": "Against 10 measured activation energies of H₂'s reaction with dangling bonds and of the H's loss, with zero-point terms, HSE06 was 0.35 eV off on average (16% of their size). That missed our marks, but beat predicting no change between like cases. The others' mean misses were: HISS 0.36 eV (17%), r²SCAN 0.39 eV (18%). At the Si and Ge of a channel, its barriers counted from H₂ in the gas were on average 0.33 eV too low (21%), and its energies to free an H atom 0.48 eV too high (18%). Some of the measured barriers count from H₂ dissolved in the oxide, which could move that first error by 0.1 eV (6%) either way. Those are all in Si, SiGe, SiC or SiO₂, and no other material's, passivant's or step's energy was checked. r²SCAN's anharmonic X–H stretches were on average 2.6% from 12 measured ones, some of them on free surfaces. That failed our check, as it did no better between like cases than predicting no change. Against 10 measured levels of dangling bonds at Si and SiC under SiO₂, HSE06 was 0.58 eV off on average (28% of the gap). That failed our check, as it did no better between like cases than predicting no change. On Si its +1/0 levels were on average 0.31 eV too low (28%), and its 0/−1 levels 0.13 eV too high (12%). On SiC those of a C adatom over a second-layer C, which may not be the measured centre, were 2.01 eV too high (62%). Against 46 measured levels of main-group defects in bulk crystals, placed in the middle of such stacks' channels, HSE06 gave a value for 43, and was 0.13 eV off on average (7% of the gap). That missed our marks, but beat predicting no change between like cases. Against 24 measured levels of transition metals placed likewise, HSE06 was 0.18 eV off on average (13% of the gap). That passed our check. Against 9 measured levels in insulators, which are less surely assigned, HSE06 gave a value for 7, and was 0.54 eV off on average (8% of the insulator's calculated gap), mostly too low. That missed our marks, but beat predicting no change between like cases. Against 36 measured valence offsets at insulators, HSE06 was 0.73 eV off on average (36% of their size), mostly too low. That missed our marks, but beat predicting no change between like cases. HSE06's isotropic hyperfine couplings were a median of 22% from 9 measured ones. That missed our marks, but beat predicting no change between like cases. A 4×4 k-mesh moved r²SCAN's formation energies of seven defects by up to 0.03 eV (about 1%) in a stack on Si that is 12 Å wide, and a Si vacancy's by 0.18 eV (about 5%) in one of 11 Å. The search for forms had one round unless the method says two, and it can miss a lower one, above all in a glass. After one round, a harder search put some charge over 0.1 eV lower in r²SCAN in 18 of 70 random defects, by 0.55 eV on average (19% of those formation energies) and up to 1.3. After two, a third round did so in 8 of 50 others, by 0.47 eV on average (23% of those formation energies) and up to 1.0. A state with fewer than two unpaired electrons had our DFT code's light search for lower electronic states, and its standard one lowered none of 180 such states. In 139 defects, VASP's r²SCAN levels on the same structures differed by 0.02 eV on average (0.8% of the first layer's HSE06 gap). In 73 cases drawn at random, a wider search from another seed found a passivated form over 0.1 eV lower in r²SCAN for 21, by up to 3.44 eV (74% of its binding energy). In 69 cases, VASP's r²SCAN binding energy on the same structures differed by 0.03 eV on average (0.5%).", "notes": ["Bare: At a level outside the gap of Si₀.₇₅Ge₀.₂₅, one of the two charges would in time give its carrier to those bands. It stays at the defect here, since this thin cell's gap is wider or its own atoms hold it.", "With the passivant: Other charges were tried only in r²SCAN, which gave none that HSE06 took up. This cell can't show a shallow level."], "conventions": "Edges, levels and orbitals count from each functional's own valence edge of Si₀.₇₅Ge₀.₂₅, where that layer comes nearest to the bare defect. A built-in field makes that edge vary with depth, which moves any energy that changes the charge. A binding energy is what it takes to remove the passivant, and a reaction energy is negative where passivation gives energy off. A solid element has its r²SCAN structure, a dense k-mesh, and no spin unless it's Cr, Mn, Fe, Co or Ni. An energy at an edge or at mid-gap has the Fermi level there in Si₀.₇₅Ge₀.₂₅, and each defect in its lowest held charge. Atoms keep their numbers in the clean stack, added ones follow those, and z runs across the layers. Each near atom is at its periodic image nearest the defect, so a bond may cross the cell's edge. An IAO charge is an atom's charge in our DFT code's intrinsic atomic orbitals.", "band_edges_eV": {"HSE06": {"Si₀.₇₅Ge₀.₂₅": {"valence": 0.0, "conduction": 0.9}, "amorphous SiO₂": {"valence": -3.81, "conduction": 3.66}}, "HISS": {"Si₀.₇₅Ge₀.₂₅": {"valence": 0.0, "conduction": 1.16}, "amorphous SiO₂": {"valence": -4.32, "conduction": 4.23}}, "TASK": {"Si₀.₇₅Ge₀.₂₅": {"valence": 0.0, "conduction": 0.82}, "amorphous SiO₂": {"valence": -3.56, "conduction": 4.94}}, "r²SCAN": {"Si₀.₇₅Ge₀.₂₅": {"valence": 0.0, "conduction": 0.55}, "amorphous SiO₂": {"valence": -3.21, "conduction": 3.16}}, "G₀W₀ from HSE06, in the bulk crystal, on HSE06's scale, with no like correction to the defect's levels": {"known_error": "G₀W₀'s edges aren't shown to be better than the hybrids'. It has no vertex terms or vibrations, its gap of Si is 1.41 eV, or 26% over the 1.12 measured at room temperature, and a start from r²SCAN made seven crystals' gaps 6 to 15% narrower.", "Si₀.₇₅Ge₀.₂₅": {"valence": -0.55, "conduction": 0.61}}}, "reaction_energy_at_mid-gap_eV": {"exchanging atoms with black P and Si": {"HSE06": -1.56, "HISS": -1.59, "r²SCAN": -1.5}}, "effect on the gap of Si₀.₇₅Ge₀.₂₅": {"bare, it has a deep level in the gap; with the passivant, it is neutral across the gap": ["HSE06", "HISS", "r²SCAN"]}, "lowest_held_charges_as_the_Fermi_level_rises_through_that_gap": {"bare": {"HSE06": ["0", "−1"], "HISS": ["0", "−1"], "TASK": ["0", "−1"], "r²SCAN": ["0", "−1"]}, "passivated": {"HSE06": ["0"], "HISS": ["0"], "r²SCAN": ["0"]}}, "charge_transition_levels_eV": {"bare": {"+1/0": {"HSE06": -0.16, "HISS": -0.1, "TASK": -0.45, "r²SCAN": -0.32}, "0/−1": {"HSE06": 0.64, "HISS": 0.97, "TASK": 0.39, "r²SCAN": 0.41}}, "passivated": "No deep level was found."}, "agreement_of_the_functionals": {"all_give_the_reaction_with_the_elements_one_sign": true, "all_give_one_effect_on_the_gap": true}, "bare_at_mid-gap_in_HSE06": [{"charge": "0", "net_spin_moment_mu_B": 1, "atoms": [{"atom": "Si110", "bonds_angstrom": {"Si120": 2.324, "Si111": 2.335, "Si99": 2.339}, "bond_angles_degrees": [110.1, 111.2, 112.5], "iao_charge": -0.1, "iao_charge_in_the_clean_stack": 0.02}], "largest_move_of_a_host_atom_angstrom": {"within 5 Å": 0.07, "beyond": 0.01}, "hirshfeld_spins": {"Si110": 0.57}, "hyperfine_couplings_MHz": [{"atom": "Si110", "isotope": "Si-29", "isotropic": -248.7, "principal_values": [-385.0, -181.1, -180.0]}, {"atom": "Si98", "isotope": "Si-29", "isotropic": -34.4, "principal_values": [-44.4, -30.1, -28.7]}, {"atom": "Si102", "isotope": "Si-29", "isotropic": -27.4, "principal_values": [-37.2, -23.0, -21.8]}, {"atom": "Si111", "isotope": "Si-29", "isotropic": 8.2, "principal_values": [0.9, 11.2, 12.7]}], "localised_orbitals": [{"eV": 1.01, "spin": "down", "filling": 0.0, "share_on_the_near_atoms": 0.74, "largest_shares": {"Si110": 0.4}}], "included_correction_for_periodic_images_eV": 0.0}], "passivated_in_HSE06": [{"charge": "0", "net_spin_moment_mu_B": 0, "atoms": [{"atom": "P232", "bonds_angstrom": {"Si120": 2.286, "Si99": 2.297, "Si111": 2.3}, "bond_angles_degrees": [104.8, 105.4, 106.9], "iao_charge": -0.3}], "new_bonds_angstrom": {"Si99–P232": 2.3, "Si111–P232": 2.3, "Si120–P232": 2.29}, "largest_move_of_a_host_atom_angstrom": {"within 5 Å": 0.15, "beyond": 0.1}, "included_correction_for_periodic_images_eV": 0.0, "near_atoms_angstrom": {"P232": [0.0, 0.0, 0.0], "Si120": [1.36, 1.83, -0.13], "Si99": [-1.19, -0.01, -1.97], "Si111": [1.36, -1.85, -0.12], "O179": [2.3, 1.79, 1.23], "O170": [2.31, -1.92, 1.22], "Si115": [-0.06, -3.73, 0.08], "Si114": [-0.01, 3.77, -0.09], "Si100": [-2.66, -1.86, -1.93], "Si97": [-2.56, 1.9, -2.1], "O227": [-0.92, -3.43, 1.46], "Si102": [2.71, -1.89, -2.04], "Si98": [2.7, 1.9, -2.05], "O186": [-3.03, 2.17, 1.22], "Si86": [0.02, -0.01, -3.97], "O226": [-0.92, 3.76, 1.28], "O197": [-3.2, -2.13, 1.35]}}], "charges_tried_and_not_held_with_the_passivant": {"r²SCAN": {"−1": "an electron lay in the stack's own empty states, wholly or in part", "−2": "an electron lay in the stack's own empty states, wholly or in part"}}, "run_times": ["r²SCAN relaxation in our DFT code, 4 runs (230 to 231 atoms): 51 to 196 s each on 16 vCPUs (AMD EPYC, Intel Xeon).", "search of the defect's forms with the learned potential PET-MAD, 2 runs (230 atoms): 161 to 203 s each on 16 vCPUs (AMD EPYC).", "r²SCAN single point with a search for lower states in our DFT code, 4 runs (230 to 231 atoms): 142 to 342 s each on 16 vCPUs (AMD EPYC).", "r²SCAN rough single points on the proposed forms in our DFT code, 3 runs (230 atoms): 32 to 112 s each on 16 vCPUs (AMD EPYC 9755, Intel Xeon).", "HSE06 relaxation in our DFT code (231 atoms): 279 s on 16 vCPUs (AMD EPYC).", "HSE06 single point with a search for lower states in our DFT code, 4 runs (230 to 231 atoms): 30 to 44 s each on one H200.", "HSE06 relaxation in our DFT code, 3 runs (230 atoms): 17 to 22 s each on one H200.", "HISS single point with a search for lower states in our DFT code, 4 runs (230 to 231 atoms): 48 to 68 s each on one H200.", "TASK single point with a search for lower states in our DFT code, 4 runs (230 to 231 atoms): 124 to 371 s each on 16 vCPUs (AMD EPYC, Intel Xeon).", "r²SCAN relaxation in our DFT code, 4 runs (230 atoms): 12 to 17 s each on one H100.", "r²SCAN single point with a search for lower states in our DFT code (230 atoms): 11 s on one H100.", "HSE06 relaxation in our DFT code (230 atoms): 24 s on one H100.", "HSE06 single point with a search for lower states in our DFT code (230 atoms): 42 s on one H100.", "HISS single point with a search for lower states in our DFT code (230 atoms): 48 s on one H100."]}